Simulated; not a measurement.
{"formula": "HfCl4", "space_group": "P2/c", "property": "lattice thermal conductivity", "of": {"temperature_K": 300}, "method": {"name": "the phonons' Boltzmann equation with three-phonon, four-phonon and isotope scattering, and wave-like tunnelling between branches, on forces from r²SCAN+rVV10", "program": "The DFT code, phono3py 4.13 and FourPhonon 1.3, with our own scripts for the force constants", "known_error": "In our test of r²SCAN+rVV10 near 300 K on 14 crystals of layers or chains, and none of molecules, it was typically a factor of 1.4 from the measured value, and mostly too high."}, "notes": ["The conductivity is a mean over directions, for the perfect lattice as it is at 0 K, whether or not that survives to this temperature.", "The force constants were fitted to the forces in 142 randomly displaced supercells, with Born charges found by perturbation theory with r²SCAN.", "Across weak bonds the value is the least sure: in three layered crystals, other random supercells moved it by 11 to 24%, and the ratio of the best direction to the worst by up to 37%.", "The strongest bonds set the cubic forces' share, which says little of a loosely held atom.", "The carriers' medians are weighted by the heat that each mode carries, and that of the free path needn't be the product of the other two. These medians follow whichever modes still carry the heat, so more scattering can raise them.", "The carriers' speed along a direction is only its part that way, and the figures that name no direction are of the mean.", "Branches are counted from the lowest at each wavevector.", "The phonons' mesh has 891 wavevectors, and a listed mode's share of the heat is that of all its equivalent wavevectors together. The modes nearest Γ also stand for the longer waves that the mesh misses, so their shares, and those of the lowest frequencies, depend on the mesh. The four-phonon rates are sampled at random, so the lifetime and share of a mode that is scattered mostly that way can be far off.", "Tunnelling between branches is in the conductivity, and is left out of the shares of the heat and of the medians.", "An element's sites are numbered in the order in which the structure lists them.", "Wavevectors q are in the reciprocal axes of the conventional cell.", "The values leave out spin–orbit coupling.", "The remaining notes are on the crystal's structure and ground state.", "The gap of a halide in r²SCAN+rVV10 is typically 25 to 35% too narrow, by our tests."], "structure": {"cell": {"a": 6.282, "b": 7.313, "c": 6.172, "beta": 108.92}, "sites": [["Hf", "2e", 0, 0.1646, 0.25], ["Cl", "4g", 0.2292, 0.1094, 0.9966], ["Cl", "4g", 0.2557, 0.3661, 0.4829]], "relaxed_in": "r²SCAN+rVV10", "starting_structure": "a measured one from the Crystallography Open Database"}, "values": {"conductivity_W_per_m_K": 0.71, "conductivity_by_axis_W_per_m_K": {"a": 0.53, "b": 0.52, "c": 1.1}, "principal_conductivities_W_per_m_K": [0.46, 0.52, 1.1], "isotopically_pure_conductivity_W_per_m_K": 0.72, "conductivity_in_100_nm_grains_W_per_m_K": 0.61, "conductivity_by_axis_within_one_100_nm_grain_W_per_m_K": {"a": 0.46, "b": 0.46, "c": 0.97}, "frequency_below_which_heat_is_carried_in_100_nm_grains_cm-1": {"50%": 28, "90%": 120}, "percent_of_heat_by_the_lowest_three_branches_in_100_nm_grains": 80, "lattice_thermal_diffusivity_mm2_per_s": 0.49, "isochoric_heat_capacity_MJ_per_m3_K": 1.43, "heat_carriers": {"median_free_path_nm": 12, "median_speed_km_per_s": 1.5, "median_lifetime_ps": 7.9, "percent_of_heat_capacity_that_carries_half_the_heat": 1.4}, "heat_carriers_along_the_best_direction": {"median_speed_km_per_s": 1.3, "median_lifetime_ps": 7.0, "percent_of_heat_capacity_that_carries_half_the_heat": 0.99}, "heat_carriers_along_the_worst_direction": {"median_speed_km_per_s": 1.0, "median_lifetime_ps": 9.5, "percent_of_heat_capacity_that_carries_half_the_heat": 0.52}, "frequency_below_which_heat_is_carried_cm-1": {"50%": 26, "90%": 104}, "percent_of_heat_by_frequency_cm-1": {"0 to 25": 47, "25 to 50": 37, "50 to 75": 1, "75 to 100": 4, "100 to 125": 3, "125 to 150": 1, "150 to 175": 0, "175 to 200": 0, "200 to 225": 1, "225 to 250": 0, "over 250": 5}, "percent_of_heat_by_branch": {"1": 28, "2": 30, "3": 25, "4": 1, "5": 1, "6": 0, "7 to 30": 15}, "modes_that_carry_the_most_heat": [{"branch": 3, "at": "q = (1/9, 0, −1/11)", "equivalent_wavevectors": 2, "frequency_cm-1": 16, "speed_km_per_s": 2.8, "lifetime_ps": 31, "percent_of_heat": 2.8}, {"branch": 3, "at": "q = (0, 0, 1/11)", "equivalent_wavevectors": 2, "frequency_cm-1": 16, "speed_km_per_s": 3.1, "lifetime_ps": 27, "percent_of_heat": 2.5}, {"branch": 3, "at": "q = (0, 1/9, 1/11)", "equivalent_wavevectors": 4, "frequency_cm-1": 20, "speed_km_per_s": 2.9, "lifetime_ps": 14, "percent_of_heat": 2.0}, {"branch": 3, "at": "q = (0, 1/9, 0)", "equivalent_wavevectors": 2, "frequency_cm-1": 12, "speed_km_per_s": 2.2, "lifetime_ps": 33, "percent_of_heat": 1.6}, {"branch": 1, "at": "q = (1/9, 1/9, 0)", "equivalent_wavevectors": 4, "frequency_cm-1": 11, "speed_km_per_s": 1.9, "lifetime_ps": 24, "percent_of_heat": 1.5}, {"branch": 3, "at": "q = (1/9, 1/9, −1/11)", "equivalent_wavevectors": 4, "frequency_cm-1": 21, "speed_km_per_s": 2.6, "lifetime_ps": 11, "percent_of_heat": 1.3}, {"branch": 2, "at": "q = (1/9, 0, −1/11)", "equivalent_wavevectors": 2, "frequency_cm-1": 12, "speed_km_per_s": 2.0, "lifetime_ps": 30, "percent_of_heat": 1.3}, {"branch": 2, "at": "q = (0, 1/9, 1/11)", "equivalent_wavevectors": 4, "frequency_cm-1": 11, "speed_km_per_s": 1.5, "lifetime_ps": 27, "percent_of_heat": 1.0}], "heat_capacity_weighted_anharmonic_linewidth_percent_of_frequency": 3.6, "cubic_forces_at_classical_thermal_displacements_percent_of_harmonic": 19, "four_phonon_percent_of_heat_carrying_phonons_scattering": 20, "tunnelling_percent_of_conductivity": 12}, "ground_state": {"method": "r²SCAN+rVV10", "program": "dft", "energy_above_hull_meV_per_atom": 0, "magnetic_order": "none"}, "notes_on_the_results": {"notes": ["The direction of the lowest principal value lies along the normal to b and c.", "The conductivity would be 26% higher without four-phonon scattering, and 2% lower in the relaxation-time approximation.", "Our own correction for the longest sound waves, which phono3py's mesh samples poorly, gives 9% of the conductivity.", "The grains' walls are taken to scatter every phonon. The conductivity in grains includes 0.08 W/(m K) of tunnelling, which was calculated again with the walls' scattering added to the modes' widths. The values by axis within one grain include tunnelling.", "Tunnelling isn't calculated again for the mean values without four-phonon scattering and with one isotope of each element, but is held at 0.08 W/(m K).", "By the fitted force constants, the lowest optical mode at Γ is 43 cm⁻¹, with 59% of its kinetic energy on Cl (44% on Cl2 and 15% on Cl1) and 41% on Hf; and the lowest mode of the waves that double the cell, at q = (1/2, 0, 0), is 19 cm⁻¹, moving the atoms mostly along c, with 59% of its kinetic energy on Hf and 41% on Cl (22% on Cl1 and 19% on Cl2). Under 40 cm⁻¹ the fit can be off by tens of cm⁻¹, and can hide a weak instability. A mode can be low because its atoms are heavy, so these shares needn't show which atom is held most loosely.", "A separate calculation of its harmonic spectrum, by frozen waves, found no imaginary mode at its own wavevectors."]}, "run_times": {"this_property": ["Drawing of randomly displaced supercells: 2 s on 4 vCPUs (Intel Xeon).", "r²SCAN+rVV10 single point, 110 runs: from 5 s (40 atoms, 4 k-points) to 27 s (40 atoms, 2×2×2 k-mesh) on 16 vCPUs, summing to 17 min.", "r²SCAN+rVV10 single point, 36 runs: from 9 s (30 atoms, 4 k-points) to 20 s (50 atoms, 2 k-points) on 4 vCPUs (AMD EPYC), summing to 7.8 min.", "r²SCAN DFPT permittivity and Born charges with their ground state (10 atoms, 40 k-points, further k-points of its own for the field's response): 9 s on 16 vCPUs (AMD EPYC).", "phono3py and FourPhonon, phonon Boltzmann transport with three-phonon scattering and randomly sampled four-phonon processes, after a fit of force constants to given forces (10 atoms, 891 three-phonon q-points): 4.3 min on 16 vCPUs (Intel Xeon).", "Together these used 6.2 vCPU-hours."]}}